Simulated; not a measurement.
{"property": "XPS core-level shifts at a defect", "host": "α-Al₂O₃", "formula": "Al2O3", "space_group": "R-3c", "defect": "Hg on a site of Al", "symbol": "Hg_Al(-1)", "charge": -1, "series": ["Core-level shifts of the host's atoms around a guest on a site of Al in α-Al₂O₃"], "method": "Every value is calculated by DFT, and not measured, in the plane-wave PAW program VASP 6.6.1. The cell has 190 sites, on a lattice from r²SCAN in our DFT code, with one mean-value k-point, a cutoff of 410 eV and the PAW files Al_GW, Hg and O. The start is the lowest state of this charge in an earlier search of many sites, shapes and spins, in r²SCAN and HSE06. Its relaxation is in the meta-GGA r²SCAN, as a closed shell. That state's bonds, charges and core levels are used to choose at most three atoms, within 5.5 Å of the defect. On that structure, r²SCAN, the screened hybrid HSE06 and the GGA PBEsol give each one's binding energy as the difference of two total energies (ΔSCF), without and with a whole core hole. Its electron leaves the cell, the valence electrons relax, and the atoms and the other core electrons are held. The hole has no spin, and there is no spin–orbit coupling. Such an energy holds a constant of the PAW file, so only its shift is given, from a reference in the same supercell. Our own code aligns each cell with the perfect one by its far atoms' core levels, and takes out the potential of a charged defect's images, as Kumagai and Oba's point charges (Phys. Rev. B 89, 195205) in the crystal's calculated static permittivity. Bader charges are from critic2, with the smooth valence density summed in the whole density's basins, so they can differ from all-electron ones. The warm-ups start from neutral atoms' density, which in a charged cell draws a harmless warning from VASP's mixer (BRMIX).", "definitions": "A positive shift is to a higher binding energy. It's that between two peaks of one sample, with one Fermi level, in the limit of few defects. A defect that moves the Fermi level also moves all the peaks together, which isn't counted. A charged defect's own potential is counted, with no screening by free carriers or by a nearby defect of the other sign. The initial-state part is from the Kohn–Sham core level in the ground state, and the screening part is the rest, which is negative where the electrons screen the hole better than at the reference. The final state is the one that an SCF with a closed shell reached, and there are no satellites, widths or intensities. Few atoms lie beside a dilute defect, so a shift doesn't show that its peak could be seen. A small v is a vacancy.", "lab_check": "This method missed its lab check, whose mark was a mean miss of 25%. On 36 shifts of a host's atom with one or two known bonds changed, r²SCAN's mean miss was 0.63 eV, or 56% of the measured shifts' mean size (59% in HSE06 and 52% in PBEsol). Of the 34 that were measured at 0.3 eV or more, it gave 33 the right sign and 1 almost no shift, but it gave the smaller shift of Si–H in silicon the wrong sign. All are lines of O, C, Si, Ge or As, so no metal's line was checked, and none was measured at a lone defect in a bulk crystal. They are of the same bond at a surface, at an interface or in a film, where its strain, screening and charge differ. Our shift was too large in 13 of the 14 where our defect was charged (mostly O–H), and too small in 15 of the 22 where it was neutral. On 6 shifts between two forms of a guest, mostly in heavily doped or implanted samples, r²SCAN's mean miss was 2.55 eV (89%), with every sign right. Most of that miss is from two shifts in SiO₂ between forms of opposite charge, which it made about 2.5 times too large.", "known_error": "In our tests in r²SCAN, a cell about twice as large moved 35 shifts at 16 charged defects by a mean 0.02 eV (1.5% of their mean size) and at most 0.08, and 12 shifts at 6 neutral ones by a mean 0.04 eV (6%) and at most 0.15, at a deep defect in silicon. A cutoff of 600 eV with harder PAW files for the light elements moved 20 shifts by a mean 0.01 eV (0.7%). Like atoms' core levels in the perfect cells differ by up to 0.04 eV, and mostly by under 0.01, so a shift of under 0.1 eV means little. Searching 47 defects again, with three times the random moves, found a state that was over 0.1 eV lower at 5 of their 154 stable charges (3%), all in oxides.", "notes": ["Hg's own line isn't given, as this defect is the reference for Hg's other forms in this crystal.", "In our tests on a few gas molecules, the frozen core of this PAW file for Al put two Al 2p shifts a mean 0.15 eV (12%) off all-electron ΔSCF's in PySCF."], "lines": [{"line": "O 1s", "atom": "O4", "which": "the O whose bonds the defect changes most, or one of several such, which is on or near a site of its own, 2.1 Å from the nearest part of the defect", "neighbours_in_r²SCAN": "3 Al at 1.80 to 1.91 Å, 1 Hg at 2.08 Å and 1 O at 2.32 Å", "Bader_charge_in_r²SCAN_e": -1.51, "against": "the line of O in the perfect crystal", "shift_eV": {"r²SCAN": -0.83, "HSE06": -0.77, "PBEsol": -0.77}, "agreement_between_methods": "The three methods agree on the sign. They span 0.06 eV, or 8% of their mean size.", "parts_in_r²SCAN_eV": {"initial_state": -0.48, "screening": -0.35}, "alignment_and_images_included_in_r²SCAN_eV": -0.31, "reference_sites_in_r²SCAN": [{"neighbours": "4 Al at 1.86 to 1.97 Å", "Bader_charge_e": -1.67}]}, {"line": "O 1s", "atom": "O7", "which": "of the O at and around the defect, the one with the largest initial-state shift, which is on or near a site of its own, 2.5 Å from the nearest part of the defect", "neighbours_in_r²SCAN": "3 Al at 1.80 to 1.91 Å", "Bader_charge_in_r²SCAN_e": -1.62, "against": "the line of O in the perfect crystal", "shift_eV": {"r²SCAN": -1.2, "HSE06": -1.18, "PBEsol": -1.18}, "agreement_between_methods": "The three methods agree on the sign. They span 0.02 eV, or 2% of their mean size.", "parts_in_r²SCAN_eV": {"initial_state": -1.05, "screening": -0.15}, "alignment_and_images_included_in_r²SCAN_eV": -0.31, "reference_sites_in_r²SCAN": [{"neighbours": "4 Al at 1.86 to 1.97 Å", "Bader_charge_e": -1.67}]}, {"line": "Al 2p", "atom": "Al14", "which": "of the Al at and around the defect, the one with the largest initial-state shift, which is on or near a site of its own, 3.0 Å from the nearest part of the defect", "neighbours_in_r²SCAN": "6 O at 1.91 to 1.92 Å", "Bader_charge_in_r²SCAN_e": 2.52, "against": "the line of Al in the perfect crystal", "shift_eV": {"r²SCAN": -0.72, "HSE06": -0.71, "PBEsol": -0.7}, "agreement_between_methods": "The three methods agree on the sign. They span 0.02 eV, or 3% of their mean size.", "parts_in_r²SCAN_eV": {"initial_state": -0.71, "screening": -0.01}, "alignment_and_images_included_in_r²SCAN_eV": -0.3, "reference_sites_in_r²SCAN": [{"neighbours": "6 O at 1.86 to 1.97 Å", "Bader_charge_e": 2.51}]}], "structure_in_r²SCAN": {"shape": "One Hg lies 0.47 Å from a 6-fold site of Al, with 6 O at 2.08 to 2.47 Å.", "largest_force_eV_per_Å": 0.02, "nearest_and_most_shifted_atoms": {"columns": "atom, x, y and z (Å from the defect's middle), Bader charge (e), and initial-state shift (eV; Al 2p and O 1s) from its own site in the perfect crystal, or for one of the defect's own atoms from its reference", "rows": ["Hg1 0.000 0.000 0.000 +1.05 –", "O2 2.032 0.122 -0.407 -1.51 -0.48", "O3 -1.122 1.699 -0.407 -1.51 -0.48", "O4 -0.911 -1.821 -0.407 -1.51 -0.48", "O5 -1.559 0.045 1.911 -1.62 -1.05", "O6 0.819 1.328 1.912 -1.62 -1.05", "O7 0.741 -1.373 1.912 -1.62 -1.05", "Al8 -2.383 1.380 0.985 +2.51 -0.43", "Al9 2.387 1.374 0.985 +2.51 -0.43", "Al10 -0.003 -2.754 0.986 +2.51 -0.43", "O11 0.914 -1.374 -2.500 -1.67 -0.18", "O12 0.733 1.479 -2.501 -1.67 -0.18", "O13 -1.647 -0.105 -2.501 -1.67 -0.18", "Al14 0.000 0.000 3.010 +2.52 -0.71", "Al15 0.010 2.821 -1.234 +2.51 -0.38", "Al16 2.438 -1.419 -1.235 +2.51 -0.38", "O17 3.937 1.440 -0.362 -1.66 -0.63", "O18 -3.216 2.690 -0.362 -1.66 -0.64", "O19 -0.721 -4.130 -0.362 -1.66 -0.64", "O20 -0.934 -1.370 3.978 -1.67 -0.52"]}, "primitive_cell_Å": ["-4.7596 0.0000 0.0000", "2.3798 -4.1219 0.0000", "-2.3798 1.3740 4.3321"], "supercell_matrix": [[-2, -3, -1], [0, 2, -1], [3, 0, -1]], "nearest_image_Å": 12.7}, "run_times": ["r²SCAN relaxation in VASP, with core levels and a triplet's single point (190 atoms): 650 s on 16 vCPUs (AMD EPYC).", "r²SCAN relaxation of the perfect cell in VASP, with core levels and Bader charges (190 atoms): 284 s on 16 vCPUs (AMD EPYC).", "r²SCAN single point in VASP, and its Bader charges in critic2, 2 runs (190 atoms): 218 to 226 s each on 16 vCPUs (AMD EPYC).", "r²SCAN single points without a core hole and with each, in VASP, from a semilocal warm-up, 3 runs (190 atoms): 305 to 953 s each on 16 vCPUs (AMD EPYC).", "HSE06 single point without a core hole, in VASP, from a semilocal warm-up, 2 runs (190 atoms): 931 to 979 s each on 16 vCPUs (AMD EPYC).", "HSE06 single point with a core hole, in VASP, from a semilocal warm-up, 5 runs (190 atoms): 965 to 1,345 s each on 16 vCPUs (AMD EPYC, Intel Xeon).", "PBEsol single points without a core hole and with each, in VASP, from a semilocal warm-up, 3 runs (190 atoms): 177 to 688 s each on 16 vCPUs (AMD EPYC, Intel Xeon).", "PBEsol single point without a core hole, in VASP, from a semilocal warm-up (190 atoms): 63 s on 16 vCPUs (Intel Xeon)."]}